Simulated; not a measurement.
{"formula": "Ba2FeO3F", "space_group": "P4/nmm", "property": "altermagnetism and spin splitting", "method": {"name": "r²SCAN+U (U = 2.5 eV on Fe)", "program": "dft", "known_error": "Its classing of a given order agreed with a second analysis for all 137 antiferromagnets in our tests, so it is as sure as the calculated order and structure."}, "notes": ["In the calculated order, spins are opposed in all of the Fe–Fe pairs at 3.98 Å and in none at 5.62 Å. The real crystal's pattern can be another.", "The remaining notes are on the crystal's structure and ground state.", "In our tests on oxides, the gap in r²SCAN with a U missed measured ones by 0.5 eV on average, and was about as often too wide as too narrow.", "r²SCAN+U can choose the wrong magnetic order, or give one to a crystal that really has none."], "structure": {"origin_choice": 2, "cell": {"a": 3.977, "c": 14.068}, "sites": [["Ba", "2c", 0.25, 0.25, 0.1044], ["Ba", "2c", 0.25, 0.25, 0.3773], ["Fe", "2c", 0.25, 0.25, 0.7738], ["O", "2c", 0.25, 0.25, 0.9098], ["O", "4f", 0.75, 0.25, 0.25], ["F", "2c", 0.25, 0.25, 0.572]], "relaxed_in": "r²SCAN+U (U = 2.5 eV on Fe)", "starting_structure": "a calculated one from the Open Quantum Materials Database"}, "values": {"is_altermagnet": false, "largest_spin_moment_within_a_sphere_μB": 3.78}, "ground_state": {"method": "r²SCAN+U", "program": "dft", "energy_above_hull_meV_per_atom": 0, "magnetic_order": "antiferromagnetic"}, "notes_on_the_results": {"notes": ["It isn't an altermagnet, since a translation takes one spin's atoms to the other's, which makes the two spins' bands the same at every k-point. None of the orders that were searched is one."]}}